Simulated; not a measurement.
{"formula": "Ca4AuBiO", "space_group": "I4mm", "property": "plasma frequency and Fermi velocity", "method": {"name": "r²SCAN+rVV10", "program": "The DFT code and BoltzTraP2 26.3.1", "known_error": "In our tests on 28 metals, its plasma frequencies missed the measured ones by 13% in the median and were mostly too high, most of all in the magnets Fe and FeSn, at 1.7 and 2.6 times the measured."}, "notes": ["BoltzTraP2 interpolated the bands from 117 irreducible k-points. The sums over the Fermi surface are at 300 K, without spin–orbit coupling. The plasma frequency is Drude's, unscreened. All electrons are taken to have one mean free path λ, which isn't calculated. Correlations that make electrons heavier are left out."], "structure": {"cell": {"a": 4.644, "c": 16.215}, "sites": [["Ca", "2a", 0, 0, 0], ["Ca", "2a", 0, 0, 0.3478], ["Ca", "4b", 0, 0.5, 0.1569], ["Au", "2a", 0, 0, 0.5294], ["Bi", "2a", 0, 0, 0.7993], ["O", "2a", 0, 0, 0.1445]], "relaxed_in": "r²SCAN+rVV10", "starting_structure": "a calculated one from the Alexandria database"}, "values": {"plasma_frequency_eV": 2.21, "rms_fermi_velocity_1e5_m_per_s": 4.52, "resistivity_times_mean_free_path_1e-16_ohm_m2": 47.8, "lowest_plasma_frequency_eV": 2.12, "highest_plasma_frequency_eV": 2.26, "resistivity_times_mean_free_path_along_best_axis_1e-16_ohm_m2": 43.7, "resistivity_times_mean_free_path_along_worst_axis_1e-16_ohm_m2": 58.8}, "ground_state": {"method": "r²SCAN+rVV10", "program": "dft", "energy_above_hull_meV_per_atom": 91, "magnetic_order": "none"}, "notes_on_the_results": {"notes": ["The plasma frequency is 2.26 eV in the ab plane and 2.12 along c, with a root mean square of 2.21. On their own k-mesh, these sums have 0.23 states per eV and atom at the Fermi level.", "The resistivity times λ is 43.7 × 10⁻¹⁶ Ω m² in the ab plane and 58.8 along c, with a harmonic mean of 47.8.", "The remaining notes are on the crystal's structure and ground state.", "Spin–orbit coupling takes the ground state's density of states at the Fermi level from 0.24 to 0.30 per eV per atom."]}, "run_times": {"this_property": ["r²SCAN+rVV10 single point with band energies (7 atoms, 243 k-points, bands at 48 k-points): 26 s on 4 vCPUs (Intel Xeon).", "r²SCAN+rVV10 single point with band energies, 2 runs (7 atoms, 243 k-points): 9 s (bands at 117 k-points) and 12 s (bands at 320 k-points) on 16 vCPUs (AMD EPYC).", "BoltzTraP2, band interpolation and Boltzmann transport, 2 runs (7 atoms, 2 bands): 2 s (48 irreducible k-points) and 3 s (117 irreducible k-points) on 4 vCPUs (AMD EPYC).", "Together these used 7.7 vCPU-minutes."]}}